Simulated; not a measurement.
{"formula": "SrIrPdGaSn", "space_group": "P4/nmm", "property": "optical response and colour of a metal", "method": {"name": "r²SCAN", "program": "dft", "known_error": "In our tests on 21 metals, its reflectance near 633 nm missed the measured one by 4 percentage points in the median, but by 19 to 28 in copper, TiN and AuAl₂, and in an earlier test by 38 in VN."}, "notes": ["The spectrum is that of independent particles, without local fields or spin–orbit coupling. The free electrons' damping isn't calculated, but taken as 0.1 eV. The transitions between bands are smeared by 0.1 eV, and their lifetimes, which would smooth peaks and dips, are left out.", "A reflectance is a flat surface's at normal incidence, and the colour is that of its mirror reflection in daylight. They and ε are means over polarisations. The film is free-standing and has that mean ε, and the sunlight is AM1.5G. The sphere is far smaller than the wavelength, and a value for a range is a mean over photon energy.", "The lowest plasmon is taken as the first energy at which ε₁ rises through zero with an ε₂ under 2, or under 5 if that zero is sharp. The strongest peak of energy loss can lie far higher. Over 8 eV ε₁ often grazes zero, so the plasmon can be many eV wide, and another zero could have counted. Its energy hasn't been tested against measurement."], "values": {"unscreened_plasma_energy_of_free_electrons_eV": 4.56, "least_unscreened_plasma_energy_over_polarisations_eV": 3.23, "polarisation_of_plasmon_and_onset": "across c", "lowest_plasmon_eV": 12.38, "interband_onset_eV": null, "reflectance_percent": {"450 nm": 47, "550 nm": 57, "633 nm": 60, "650 nm": 61}, "permittivity_at_633_nm": {"ε1": -7.6, "ε2": 14}, "interband_ε2": {"0.5 eV": 71, "0.75 eV": 37, "1 eV": 31, "1.25 eV": 25, "1.5 eV": 20, "2 eV": 13, "3 eV": 6.8, "5 eV": 5.0}, "plasmonic_quality_−ε1/ε2_at_633_nm": 0.56, "colour_CIELAB": {"L*": 80, "a*": 0, "b*": 9, "C*": 9}, "sunlight_absorbed_by_an_opaque_piece_percent": 36, "daylight_through_a_10_nm_film_percent": 36, "width_of_hyperbolic_range_eV": 0.0, "absorption_of_a_small_sphere_in_water_um2_per_um3": {"400 to 700 nm": 28, "700 to 1350 nm": 5.7}, "mean_interband_ε2_from_800_to_2500_nm": 33}, "structure": {"origin_choice": 2, "cell": {"a": 4.55, "c": 10.16}, "sites": [["Sr", "2c", 0.25, 0.25, 0.2354], ["Ir", "2c", 0.25, 0.25, 0.6394], ["Pd", "2a", 0.75, 0.25, 0], ["Ga", "2c", 0.25, 0.25, 0.8822], ["Sn", "2b", 0.75, 0.25, 0.5]], "relaxed_in": "r²SCAN", "starting_structure": "a calculated one from the Open Quantum Materials Database"}, "ground_state": {"method": "r²SCAN", "program": "dft", "energy_above_hull_meV_per_atom": 51, "magnetic_order": "none"}, "notes_on_the_results": {"notes": ["The free electrons' plasma energy is 4.56 eV (5.1 across c and 3.2 along c). The plasmon is given for light polarised across c, where the crystal conducts best. That polarisation's ε₁ first rises through zero at 3.15 eV, but with an ε₂ of 6.6 that is too damped to count as a plasmon. The lowest zero that is sharp, or has little loss, is the plasmon at 12.38 eV. By axis, the lowest plasmons are: none under 8 eV (a zero at 3.15 eV is too damped) across c and 6.24 eV (a zero at 0.69 eV is too damped) along c.", "For light polarised across c, the ε₂ of the transitions between bands is already over 1 at 0.3 eV, the lowest energy that is looked at, so no onset is given. A clear window, in which it stays under 1 just above the plasmon, is looked for only where the plasmon lies under 5 eV.", "At 633 nm, depending on the polarisation, it reflects 58% across c and 66% along c, a contrast of 8 points.", "The absorption of a small sphere of it in water has no strong, clear peak between 0.5 and 5 eV. The sphere's plasmon needs ε₁ near −3.5 and a small ε₂.", "From 7.14 eV to 8 eV, the highest that is looked at, ε₁ is negative for one polarisation and positive for another, and that is the widest of several such stretches. But to count as hyperbolic it has to be larger in size than ε₂ in both, and no such range is 0.05 eV wide. Within that stretch it comes nearest at 7.92 eV, where ε is −1.4 + 4.7i across c and 0.73 + 4.5i along c."]}, "run_times": {"this_property": ["r²SCAN single point with independent-particle optics (10 atoms, 294 k-points, 147-point k-mesh for the optics, 167 bands, k·p interpolation between the k-points): 2.3 min on 4 vCPUs (Intel Xeon)."]}}